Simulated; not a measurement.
{"formula": "Mg5NiPd6", "space_group": "Immm", "property": "Bader charges", "method": {"name": "r²SCAN, with Bader's analysis of the density", "program": "our DFT code", "known_error": "In our tests on over 100 crystals, our DFT code's and VASP's mean charges of an element differed by 0.01 e in the median, and by about 0.3 e at most, in perchlorates, where our DFT code's match a calculation with all the electrons."}, "notes": ["Sites are numbered by element in the order of the structure's list, and are given only where an element's atoms differ by 0.05 e or more.", "A Bader charge is not an oxidation state: in a salt it's usually smaller, and in an alloy it also counts how the atoms share the space.", "Our own script averages the atoms' charges, and gives any maximum of the density on a bond between two like atoms of a non-metal or metalloid to those atoms.", "Electrons between the atoms, as in an electride, count as an atom's unless the density has a maximum there.", "The remaining notes are on the crystal's structure and ground state.", "r²SCAN can give a metal moments that are too large, or that the real one lacks, and can choose the wrong order."], "caution": "The crystal's structure or ground state is in some doubt; see the notes after the results.", "structure": {"cell": {"a": 4.452, "b": 6.086, "c": 13.361}, "sites": [["Mg", "2a", 0, 0, 0], ["Mg", "4i", 0, 0, 0.3338], ["Mg", "4j", 0.5, 0, 0.1658], ["Ni", "2d", 0.5, 0, 0.5], ["Pd", "4h", 0, 0.2401, 0.5], ["Pd", "8l", 0, 0.2542, 0.164]], "relaxed_in": "r²SCAN", "starting_structure": "a calculated one from the Alexandria database"}, "values": {"mean_charges_e": {"Mg": 1.59, "Ni": 0.05, "Pd": -1.33}, "charges_of_unlike_sites_e": {"Pd1": -1.21, "Pd2": -1.39}, "mean_basin_volumes_Å3": {"Mg": 5.4, "Ni": 12.8, "Pd": 23.5}}, "ground_state": {"method": "r²SCAN", "program": "our DFT code", "energy_above_hull_meV_per_atom": 39, "magnetic_order": "ferromagnetic", "kind_of_order_is_decided_in_this_method": false}, "notes_on_the_results": {"notes": ["The remaining notes are on the crystal's structure and ground state.", "Started from a learned potential's guess instead, DFT relaxes the crystal into another form, with space group Immm and 15.11 Å³ per atom, which is 3 meV per atom lower.", "The magnetic order is undecided, since the lowest states are too close to rank with confidence."]}, "run_times": {"this_property": ["Our DFT code, r²SCAN single point with Bader charges (12 atoms, 576 k-points, spin-polarised): 74 s on 16 vCPUs (AMD EPYC)."]}}